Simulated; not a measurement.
{"film": "amorphous In–Ga–Zn oxide (In:Ga:Zn = 10:1:1)", "defect": "an oxygen vacancy", "method": "Plane-wave PAW DFT in VASP 6.6.1, with the potentials In_d, Ga_d_GW, Zn, O and H, at 450 eV, in a periodic amorphous cell of about 72 metal atoms, made self-consistent at the one k-point (¼, ¼, ¼). Each run begins with a rough one in PBEsol, which in a charged cell gives a BRMIX warning, as it starts from neutral atoms. Every run is a single point at a structure that r²SCAN relaxed in our DFT code, in a cell that a learned potential had quenched. A defect's structure is a minimum from a search about one site. It needn't be the lowest there, nor its charge the stable one. The cell has one defect for about 100 O, and a uniform background cancels any charge. Its O are matched to the perfect film's by the least movement, which also names any vacant site, and a distance from the defect is from the nearest of that site and its H. r²SCAN and LAK are meta-GGAs, and HSE06 is a screened hybrid. A quadrupole coupling, as NMR sees it, is C_Q = eQV_zz/h, where V_zz is the largest principal value in size of the electric field gradient at the nucleus, with the atoms at rest and no spin. η is that tensor's asymmetry, from 0 to 1, and near 1 the sign of C_Q means little. Q is 2.85783 for ²H, −25.58 for ¹⁷O, 772 for ¹¹⁵In, 107 for ⁷¹Ga and 122 for ⁶⁷Zn, in mb (Pyykkö, Mol. Phys. 116, 1328, 2018), the last good to 8%. The cores are frozen, so their polarisation is left out. The atoms described are any H, any hydroxyl's O, the nearest metal to any H on metal and, where electrons are trapped, the nearby metal or pair of metals whose spheres gain most s electrons in r²SCAN. Beside an H, those must also match the metals that hold the electrons in our DFT code. If that leaves no O or no metal, the most changed one is added, which is that within 4 Å whose 1s level the defect moves most, up or down. In, Ga and Zn count as bonded to O within 2.65, 2.35 and 2.5 Å, and to H within 2.45, 2.2 and 2.25, and H to O within 1.3.", "film's_making": "The film is modelled by 7 cubic, periodic and stoichiometric cells of 177 atoms, with no surface and no hydrogen of their own. A learned potential cooled each from a melt, at 30 K/ps from 1,900 to 700 K, at no pressure. Most compositions were cooled more slowly, but those like this one then tend to crystallise. 1 more of this film's cells was dropped for beginning to crystallise. r²SCAN relaxed the cells to zero pressure, though a cube keeps a shear stress of about 1 GPa, and aged them: it put a vacancy (neutral, and +2) or a proton at each O, or a hydride beside each metal atom, relaxed, undid that and relaxed again, and kept any form that was over 0.04 eV lower with no O–O or metal–metal bond. A wider search can still find lower ones. A sputtered or ALD film isn't made so, and its structure may differ.", "known_errors": "Against PySCF's r²SCAN with all electrons in 11 small molecules, the gradients at In, Ga and Zn were on average 10 to 12% too small with the usual potentials, and 2 to 4% with semicore ones, which free the next s and p shells. With either they were about 4% too small at O, and 3% too large at H. In four cells of amorphous InGaZnO₄, semicore potentials raised In's by 10%, Ga's by 9% and Zn's by 4%. No value here is corrected for that. In five defects' cells with the usual potentials, a cutoff of 600 eV or four k-points moved an element's in r²SCAN by under 1% on average. No larger cell was tried, and no second code has repeated a film.", "lab_check": "Against seven measured couplings of Zn, Ga and O in crystalline oxides and hydroxides, r²SCAN's median miss was 20%, which misses our bar of 15%, LAK's 20% and HSE06's 18%. r²SCAN's were 20 to 26% too small at three Ga, 43% at the one Zn, and up to 17% too large at three O. With semicore potentials, which we tried afterwards, its median miss was 18%. We found none at In or H, or in a film.", "series": "Quadrupole couplings: oxygen vacancies in amorphous In–Ga–Zn oxide (In:Ga:Zn = 10:1:1)", "cell": {"name": "cell 1, site 130", "atoms_with_no_defect": "In60 Ga6 Zn6 O105", "side_Å": 13.34, "film's_density_g/cm³": 6.57}, "charge": "0", "metals_about_the_vacant_site_in_the_perfect_film": "In3", "atoms_within_4_Å_of_the_defect_or_described_below,_by_their_numbers_in_this_cell,_xyz_in_Å": "the vacant site: 0.00 0.00 0.00; In 50: 1.91 -0.23 -0.37; In 3: -0.66 -1.90 0.57; In 48: -0.32 2.31 -0.10; O 165: 1.57 1.97 -0.92; O 153: -2.39 -1.24 -0.47; O 118: -0.15 -0.96 -2.70; In 14: -1.94 -0.07 -2.22; O 123: -2.27 2.02 0.47; O 167: 2.37 -1.41 1.45; O 93: -0.67 -1.66 2.64; O 84: -1.33 2.01 -2.11; Zn 69: 0.64 -2.54 -1.87; Zn 67: 1.19 -0.99 2.97; O 101: 0.54 2.99 1.86; O 107: 0.66 -3.50 -0.18; O 82: 2.54 -2.00 -1.53; O 133: 3.06 1.34 1.54; O 116: 0.58 0.94 3.75", "about_this_form": ["In r²SCAN this form's highest filled level lies over the conduction edge or within 0.3 eV of it, so in a larger cell the band may take its electrons."], "nuclei": [{"nucleus": "¹⁷O of atom 165", "is": "the most changed O within 4 Å", "neighbours_(and_how_many_O_each_metal_has)": "Ga at 1.90 Å (4 O), In at 2.09 Å (5 O), In at 2.29 Å (6 O), In at 2.29 Å (4 O)", "from_the_defect_Å": 2.69, "in_the_perfect_film": "Ga at 1.88 Å (4 O), In at 2.14 Å (6 O), In at 2.22 Å (5 O), In at 2.24 Å (6 O)", "moved_from_there_Å": 0.09, "in_the_perfect_film_in_r²SCAN": {"C_Q_MHz": 2.31, "η": 0.97}, "C_Q_MHz": {"r²SCAN": 3.34, "LAK": 3.07, "HSE06": 3.5}, "η": {"r²SCAN": 0.51, "LAK": 0.5, "HSE06": 0.46}}, {"nucleus": "¹¹⁵In of atom 50", "is": "a metal with a share of the trapped electrons", "neighbours": "O at 2.21, 2.22, 2.22 and 2.29 Å; nearest metal Zn at 3.04 Å", "from_the_defect_Å": 1.96, "in_the_perfect_film": "O at 2.09, 2.16, 2.16, 2.21 and 2.22 Å; nearest metal In at 3.07 Å", "moved_from_there_Å": 0.17, "s_electrons_gained_in_r²SCAN": 0.1, "in_the_perfect_film_in_r²SCAN": {"C_Q_MHz": 253, "η": 0.93}, "C_Q_MHz": {"r²SCAN": 165, "LAK": 170, "HSE06": 175}, "η": {"r²SCAN": 0.72, "LAK": 0.84, "HSE06": 0.78}}, {"nucleus": "¹¹⁵In of atom 3", "is": "a metal with a share of the trapped electrons", "neighbours": "O at 2.08, 2.13, 2.20 and 2.24 Å; nearest metal Zn at 2.85 Å", "from_the_defect_Å": 2.09, "in_the_perfect_film": "O at 2.07, 2.11, 2.15, 2.17 and 2.24 Å; nearest metal Zn at 2.96 Å", "moved_from_there_Å": 0.14, "s_electrons_gained_in_r²SCAN": 0.07, "in_the_perfect_film_in_r²SCAN": {"C_Q_MHz": 115, "η": 0.66}, "C_Q_MHz": {"r²SCAN": -98, "LAK": -90, "HSE06": -100}, "η": {"r²SCAN": 0.47, "LAK": 0.37, "HSE06": 0.46}}], "other_atoms_within_4_Å": {"columns": "the atom (and its neighbours), its distance from the defect in Å, C_Q in MHz in the perfect film in r²SCAN, the same here in r²SCAN, LAK and HSE06, and η here in r²SCAN", "rows": ["In 48 (5 O, was 6 O) 2.33 219 -223 -222 -237 0.55", "O 153 (In4) 2.74 3.31 4.20 3.88 4.39 0.43", "O 118 (In2Zn) 2.87 4.87 4.69 4.31 4.92 0.41", "In 14 (5 O) 2.95 -181 -165 -164 -175 0.86", "O 123 (In2Ga, was In2GaZn) 3.08 3.48 4.35 4.08 4.56 0.84", "O 167 (In3Zn) 3.12 -2.18 -1.92 -1.90 -2.01 0.54", "O 93 (In3Zn) 3.19 1.76 1.67 1.51 1.71 0.13", "O 84 (In2Ga) 3.21 -4.61 -4.40 -4.19 -4.52 0.97", "Zn 69 (4 O) 3.22 17.9 16.3 16.7 17.4 0.97", "Zn 67 (4 O) 3.35 24.4 26.6 27.4 27.1 0.12", "O 101 (In4) 3.56 1.17 1.36 1.33 1.40 0.12", "O 107 (In3Zn) 3.56 -2.62 -2.78 -2.63 -2.81 0.58", "O 82 (In3Zn) 3.58 3.09 3.33 3.19 3.46 0.27", "O 133 (In3) 3.68 3.79 3.81 3.49 4.06 0.16", "O 116 (In3Zn) 3.91 2.15 2.19 1.99 2.36 0.60"]}, "run_times": ["r²SCAN ground state, with core levels and field gradients, in VASP, 2 runs (176 to 177 atoms): 693 to 864 s each on 16 vCPUs (AMD EPYC).", "LAK ground state, with core levels and field gradients, in VASP (176 atoms): 811 s on 16 vCPUs (Intel Xeon).", "HSE06 ground state, with core levels and field gradients, in VASP (176 atoms): 3,774 s on 16 vCPUs (AMD EPYC)."]}